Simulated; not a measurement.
{"formula": "Cs3LaTm2Se6", "space_group": "C2/m", "property": "relaxed structure and formation energy", "method": {"name": "r²SCAN+rVV10", "program": "our DFT code"}, "notes": ["A learned potential took the relaxation's first steps, and DFT finished it. No distortion of lower symmetry was looked for, except any that an order of spins or orbitals brings, so the crystal may be unstable against one.", "The hull is built from a list of measured and predicted phases of these elements, in the same method. Most of those were relaxed by a learned potential and then loosely by DFT, which in a few left the potential's cell as it was.", "A label such as Cs1 counts that element's sites, in the structure's order.", "The formation energy is relative to bcc Cs, double hcp La, hcp Tm (taken without spin, though weak 5d moments would lower that metal by about 25 meV per atom in r²SCAN with 4f frozen) and trigonal Se.", "Our list of phases has no other structure of this formula, so none was compared.", "Tm is calculated as trivalent, with its 4f electrons held in the core, so their moment and levels are left out. Its PAW file is pslibrary's, regenerated with an added f projector that was set by agreement with VASP.", "Holding 4f in the core leaves false steps in formation energy from one lanthanide to the next. The energy above the hull mostly cancels these steps. A frozen 4f shell overstates the lanthanides' contraction. In our r²SCAN tests against measured cells, insulators' volumes were typically 2% too large with Pr or Nd and 1 to 2% too small with Dy to Tm, against 0.5% too large with Y, La or Lu. Tm's empty 4f level may really lie below the conduction band, and narrow the gap.", "The gap in r²SCAN+rVV10 is usually too narrow, unless a real 4f level lies inside it."], "values": {"formation_energy_eV_per_atom": -2.042, "energy_above_hull_meV_per_atom": 9, "band_gap_eV": 2.24, "gap_is_direct": false, "least_direct_gap_eV": 2.58, "density_g_per_cm3": 5.75, "volume_Å3_per_atom": 32.5, "magnetic_order_without_4f_moments": "none", "dimensions_of_bonding": 3, "is_polar": false, "nearest_neighbours_Å": {"Tm–Se": 2.85, "La–Se": 3.0, "Cs–Se": 3.5}, "neighbours": {"Cs1": "6 Se (2 at 3.50 and 4 at 3.61 Å)", "Cs2": "6 Se (2 at 3.52, 2 at 3.60 and 2 at 3.62 Å)", "La": "6 Se (2 at 3.00 and 4 at 3.01 Å) [LaSe₆ octahedron, angles 84 to 96°]", "Tm": "6 Se (2 at 2.85 and 4 at 2.86 Å) [TmSe₆ octahedron, angles 84 to 93°]", "Se1": "2 Tm at 2.85 Å, 1 La at 3.00 Å and 3 Cs (1 at 3.50 and 2 at 3.60 Å)", "Se2": "2 Tm at 2.86 Å, 1 La at 3.01 Å and 3 Cs (1 at 3.52, 1 at 3.61 and 1 at 3.62 Å)"}, "lowest_mixture_of_other_formulas": [{"formula": "CsTmSe2", "space_group": "R-3m", "share_of_atoms": 0.667, "formation_energy_eV_per_atom": -2.029, "structure_is_by_analogy": true}, {"formula": "CsLaSe2", "space_group": "R-3m", "share_of_atoms": 0.333, "formation_energy_eV_per_atom": -2.095, "structure_is_by_analogy": true}], "energy_above_that_mixture_meV_per_atom": 9}, "structure": {"cell": {"a": 7.364, "b": 12.751, "c": 8.662, "beta": 106.48}, "sites": [["Cs", "2a", 0, 0, 0], ["Cs", "4g", 0, 0.3371, 0], ["La", "2d", 0, 0.5, 0.5], ["Tm", "4h", 0, 0.167, 0.5], ["Se", "4i", 0.2128, 0, 0.6859], ["Se", "8j", 0.2373, 0.3254, 0.6876]], "relaxed_in": "r²SCAN+rVV10", "before_relaxation": {"source": "a calculated one from the Alexandria database", "space_group": "C2/m", "cell": {"a": 7.466, "b": 12.931, "c": 8.738, "beta": 106.57}, "sites": [["Cs", "2a", 0, 0, 0], ["Cs", "4g", 0, 0.3359, 0], ["La", "2d", 0, 0.5, 0.5], ["Tm", "4h", 0, 0.1668, 0.5], ["Se", "4i", 0.2137, 0, 0.6848], ["Se", "8j", 0.236, 0.326, 0.6859]]}}, "notes_on_the_results": {"notes": ["Through its 6 Se, La shares edges with 6 Tm. Through its 6 Se, Tm shares edges with 3 La and 3 Tm. That count leaves out Cs.", "No moments survive from a start with parallel spins.", "The band gap is indirect, from Γ to the zone-boundary point k = (0, 1, 0). The least direct gap lies at a point near k = (0.5, 0.39, −0.5). Here k is in the reciprocal axes of the conventional cell."], "on_the_method": {"known_error": "On compounds with a large volume per atom in our tests, it missed measured formation enthalpies by 0.06 eV per atom and volumes by 1.7% on average. Its competing phases and elements may have used any of our builds. Put on one zero, their energies agreed within 0.13 meV per atom in nine of ten, but about one magnetic run in fifty ended in another state."}}, "run_times": {"relaxation_and_ground_state": ["The learned potential PET-OMat, first guess at the structure, which DFT may not use (12 atoms): 8 s on 4 vCPUs (AMD EPYC).", "Our DFT code, r²SCAN+rVV10 single point (12 atoms, 3×3×3 k-mesh, spin-polarised): 56 s on 4 vCPUs (Intel Xeon).", "Our DFT code, r²SCAN+rVV10 single point (12 atoms, 100 k-points): 9 s on 16 vCPUs (Intel Xeon).", "Our DFT code, r²SCAN+rVV10 relaxation (12 atoms, 3×3×3 k-mesh, 4 steps): 8 s on 16 vCPUs (Intel Xeon).", "Our DFT code, r²SCAN+rVV10 single point with band energies, 3 runs (12 atoms, 3×3×3 k-mesh): from 11 s (bands at 51 k-points) to 22 s (bands at 77 k-points) on 16 vCPUs (Intel Xeon), summing to 45 s.", "Together these used 21 vCPU-minutes."]}}